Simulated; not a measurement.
{"material": "amorphous Zr₉₀Ge₅Hf₅ oxide", "nominal_atomic_percent": {"Ge": 1.67, "Hf": 1.67, "O": 66.67, "Zr": 30.0}, "how_its_cells_were_made": "The learned potential PET-MAD-S 1.6 cooled 6 melts of about 100 atoms (starting temperature 3700 to 4100 K) at 81 to 250 K/ps, with its pressure corrected to DFT's, to 45% of their starting temperature, and then to 300 K in a few ps. VASP, in r²SCAN+rVV10 without spin, then relaxed each glass's atoms and volume at 0 K. Springs kept the hot anions from pairing. So fast a quench leaves more disorder than a real glass has, and the composition may really crystallise or unmix.", "cell": "Number 1 of 6. One cell's values scatter about the glass's.", "atoms_in_the_cell": {"Ge": 2, "Hf": 2, "O": 68, "Zr": 30}, "structure": {"method": "A learned potential's quench, last relaxed in r²SCAN+rVV10 by our DFT code.", "cubic_cell_side_angstrom": 10.934, "positions_angstrom": {"Ge": [[8.39, 9.27, 7.08], [0.12, 6.13, 4.37]], "Hf": [[7.79, 4.36, 8.67], [4.77, 3.29, 8.78]], "O": [[0.74, 10.62, 5.46], [2.38, 8.86, 6.53], [8.23, 4.86, 1.81], [9.8, 7.1, 3.65], [8.63, 0.72, 10.32], [7.12, 8.2, 6.69], [3.6, 5.46, 5.72], [8.22, 5.73, 7.18], [9.63, 9.45, 5.87], [2.6, 5.97, 0.19], [6.18, 4.44, 9.98], [3.53, 10.27, 8.77], [0.63, 4.85, 3.23], [0.42, 6.11, 9.71], [0.26, 0.89, 0.04], [1.45, 5.1, 7.68], [4.76, 7.37, 6.86], [8.82, 5.9, 9.64], [0.38, 9.56, 3.22], [1.17, 2.61, 9.07], [3.64, 3.66, 0.01], [0.14, 1.35, 3.11], [6.46, 7.38, 4.42], [6.04, 4.32, 7.29], [5.5, 10.24, 3.74], [7.73, 10.85, 7.41], [9.48, 8.98, 8.42], [9.55, 1.68, 5.91], [8.56, 3.52, 10.55], [7.8, 1.95, 2.15], [5.22, 9.96, 6.97], [10.45, 5.35, 5.79], [6.33, 9.64, 9.56], [2.89, 10.36, 2.87], [2.51, 1.86, 2.15], [5.64, 1.88, 5.09], [6.35, 4.87, 4.63], [6.1, 9.74, 1.32], [3.86, 8.24, 4.05], [5.53, 7.2, 9.93], [10.89, 6.92, 1.09], [8.77, 8.87, 0.1], [10.02, 3.75, 8.22], [3.75, 2.81, 7.01], [0.98, 9.53, 9.29], [7.95, 2.37, 8.23], [5.92, 1.94, 10.54], [3.03, 8.48, 0.83], [5.75, 1.5, 7.79], [7.82, 0.33, 4.66], [7.9, 7.41, 1.83], [8.91, 10.2, 2.65], [1.47, 7.2, 4.8], [5.62, 4.62, 1.7], [1.16, 2.78, 5.39], [2.75, 0.17, 0.31], [5.24, 1.34, 2.09], [0.44, 7.51, 7.28], [1.83, 0.72, 7.38], [0.16, 3.84, 0.13], [3.75, 5.0, 8.92], [10.54, 0.67, 8.46], [3.42, 3.05, 4.07], [3.6, 1.72, 9.34], [5.35, 7.13, 1.59], [0.3, 9.38, 0.73], [3.45, 10.9, 5.27], [2.86, 7.57, 8.88]], "Zr": [[7.11, 0.19, 2.7], [4.64, 8.63, 8.56], [4.36, 8.92, 2.19], [1.83, 0.58, 9.43], [1.56, 7.74, 10.63], [6.86, 8.26, 0.2], [3.95, 1.77, 0.54], [7.05, 3.32, 0.99], [7.42, 1.57, 6.27], [10.36, 5.86, 7.75], [1.36, 3.05, 3.5], [10.08, 2.34, 9.89], [0.5, 9.53, 7.22], [3.9, 0.63, 7.17], [4.6, 3.82, 5.49], [6.53, 6.18, 6.22], [10.0, 10.12, 10.12], [9.81, 5.37, 0.38], [1.81, 4.58, 9.67], [4.58, 5.63, 0.05], [4.09, 1.12, 3.75], [2.03, 9.24, 4.53], [9.81, 8.36, 2.09], [1.2, 0.08, 1.78], [6.75, 6.0, 2.81], [9.94, 0.07, 4.4], [5.35, 8.9, 5.3], [2.53, 6.71, 6.9], [6.9, 0.64, 9.28], [0.29, 2.24, 7.02]]}}, "density": {"method": "The volume that VASP's r²SCAN+rVV10 gave after the learned potential's quench.", "known_error": "It was 4% from the measured density (root mean square) in 45 oxide glasses and dense films.", "g_per_cm3": 5.5}, "thermal_conductivity": {"method": "Calculated by the harmonic theory of Allen and Feldman, in r²SCAN+rVV10 without spin, by our plane-wave PAW DFT code. That relaxed the cell's atoms again at its volume, to 0.003 eV/Å, and found its force constants by perturbation theory, at 500 eV and Γ. They were interpolated to 4×4×4 wavevectors, with the long-ranged forces of the Born charges. A mode's diffusivity sums its couplings to the others by the heat flux, and we gave that sum's delta function a Gaussian's standard deviation of 1.1 meV, which is four spacings of the lower half of the modes. The modes have Bose–Einstein statistics, and the structure is frozen at every temperature. Anharmonicity, the long free paths of sound waves, any electrons' heat and a film's interfaces are left out.", "known_error": "It usually reads low, and it failed its check on films. For about 55 bulk oxide glasses at room temperature, it gave a median 0.8 of the measured value, and 0.65 to 1.1 for eight in ten. About a quarter of those were measured as diffusivities, which we multiplied by our own heat capacities. For 19 oxide and nitride films the median was 0.8 too, but that range was 0.5 to 1.6, and it predicted the changes between one laboratory's films no better than assuming none. In–Zn and In–Ga–Zn oxides read 0.45 to 0.75, and no oxide of Hf or Zr could be checked. Other temperatures are nearly unchecked, and the cold values can be much lower still, as Si₃N₄'s was at 100 K.", "at_300_k_w_per_m_k": 0.954, "along_x_y_and_z_at_300_k_w_per_m_k": [0.963, 0.952, 0.946], "by_temperature_w_per_m_k": {"100 K": 0.452, "150 K": 0.649, "200 K": 0.789, "250 K": 0.886, "300 K": 0.954, "400 K": 1.04, "500 K": 1.08, "600 K": 1.11}}, "dielectric_response": {"method": "Perturbation theory in r²SCAN+rVV10 by our DFT code, on a shifted 2×2×2 mesh, with the ions' part from the harmonic modes at Γ. One soft mode can dominate that part in a cell.", "known_error": "These weren't themselves checked against measurements. In 356 oxide cells both constants were a median 2% above those of a method in VASP, whose static constant erred by about 25% against measured oxides. That one was 1.6 to 1.8 times too high for five of nine films with much La or Zr, and only 0.4 to 0.6 of the four highest measured constants, those of Nb₂O₅, SrTa₂O₆, LaLuO₃ and a bismuth borate.", "electronic_dielectric_constant": 4.49, "static_dielectric_constant": 18.8, "mean_born_charges_e": {"Ge": 3.72, "Hf": 4.78, "O": -2.49, "Zr": 5.09}}, "notes_on_the_results": {"remarks": ["1 of the 6 melts showed Bragg peaks at first, and ended amorphous only when cooled again, faster."]}, "run_times": ["r²SCAN+rVV10 relaxation, perturbation theory with a field and Allen–Feldman sums in our DFT code (102 atoms): 606 s on 16 vCPUs (AMD EPYC)."]}